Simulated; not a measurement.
{"formula": "Fe2B2O5", "space_group": "P-1", "property": "relaxed structure and ground state", "method": {"name": "r²SCAN+D4", "program": "dft", "in_general": "The crystal is relaxed with density functional theory in a plane-wave PAW code, using r²SCAN+D4, with spin. That is r²SCAN, a meta-GGA functional, with the D4 correction for dispersion forces. DFT starts from a learned potential's guess (PET-MAD or PET-OMat) where that lies near the starting structure, and from the starting structure too where the guess goes far. A few collinear magnetic orders are tried wherever a moment survives, and the relaxation keeps the starting symmetry unless such an order lowers it. All this is at 0 K, for perfectly ordered crystals, without zero-point energy, spin–orbit coupling or a Hubbard U. D4 adds an attraction between pairs of atoms, whose strength goes by their elements, their numbers of neighbours and their estimated charges, and a term for triples. For many elements the pairs' strength can change abruptly with the number of neighbours, which put steps of up to 40 meV per atom in the energies of their measured crystals as we scaled the cells. Such steps turned up with Be, Na, Mg, K, Ca, Cr, Mn, Fe, Co, Ni, Rb, Sr, Tc, Ru, Pd, In, Sn, Cs, Ba, Eu, Re, Os, Tl and Pb, though seldom with some of them. Smaller ones, of up to about 7 meV per atom, also turned up with some of the other elements, most often Mo and W."}, "notes": ["The dispersion term of r²SCAN+D4 can change abruptly with an atom's number of neighbours. As we scaled measured crystals' cells, this put steps of up to 39 meV per atom in the energies of some with Fe. We didn't check this crystal or its elements' references for such a step. One could make its cell and energy wrong."], "structure": {"cell": {"a": 3.229, "b": 6.121, "c": 9.297, "alpha": 104.1, "beta": 90.1, "gamma": 91.68}, "sites": [["Fe", "2i", 0.2384, 0.3615, 0.0998], ["Fe", "2i", 0.2635, 0.7918, 0.6379], ["B", "2i", 0.3043, 0.3209, 0.6455], ["B", "2i", 0.3347, 0.8744, 0.1681], ["O", "2i", 0.2124, 0.0865, 0.1775], ["O", "2i", 0.2313, 0.2728, 0.4984], ["O", "2i", 0.26, 0.5273, 0.7393], ["O", "2i", 0.257, 0.6886, 0.0565], ["O", "2i", 0.4399, 0.1416, 0.7035]], "relaxed_in": "r²SCAN+D4", "starting_structure": "a calculated one from the Materials Project", "before_relaxation": {"space_group": "P-1", "cell": {"a": 3.212, "b": 6.18, "c": 9.302, "alpha": 104.31, "beta": 90.26, "gamma": 91.57}, "sites": [["Fe", "2i", 0.241, 0.363, 0.1009], ["Fe", "2i", 0.2489, 0.7955, 0.6412], ["B", "2i", 0.3022, 0.3229, 0.6447], ["B", "2i", 0.3427, 0.8731, 0.1682], ["O", "2i", 0.2337, 0.0867, 0.178], ["O", "2i", 0.2376, 0.2768, 0.4969], ["O", "2i", 0.2536, 0.527, 0.7396], ["O", "2i", 0.2562, 0.6892, 0.0566], ["O", "2i", 0.4327, 0.1441, 0.703]]}}, "values": {"volume_Å3_per_atom": 9.9, "density_g_per_cm3": 3.98, "formation_energy_eV_per_atom": -2.029, "band_gap_eV": 0.76, "least_direct_gap_eV": 0.76, "magnetic_order": "antiferromagnetic", "net_spin_moment_μB_per_formula_unit": 0.0, "largest_atomic_spin_moment_μB": 3.37}, "notes_on_the_results": {"notes": ["Relaxed Fe₂B₂O₅: space group P-1, 18 atoms in the primitive cell, 9.90 Å³ per atom, 3.98 g/cm³", "Neighbours: Fe1 has 6 O at 1.99 to 2.21 Å [FeO₆ octahedron, uneven bonds, angles 82 to 105°]. Fe2 has 6 O at 2.01 to 2.38 Å [FeO₆ octahedron, uneven bonds, angles 61 to 113°]. B1 and B2 have 3 O at 1.35 to 1.42 Å. O1 has 1 B at 1.35 Å and 3 Fe (1 at 1.99, 1 at 2.31 and 1 at 2.38 Å). O2 has 1 B at 1.35 Å and 2 Fe at 2.01 and 2.05 Å. O3 and O4 have 1 B at 1.36 Å and 3 Fe at 2.06 to 2.21 Å. O5 has 2 B at 1.42 Å (135° apart) and 1 Fe at 2.14 Å. The shortest Fe–Fe distance is 3.22 Å.", "Formation energy: −2.029 eV per atom, from ferromagnetic bcc Fe (space group Im-3m), α-rhombohedral B (space group R-3m) and O₂ molecules.", "Magnetism: antiferromagnetic, with no net moment. Spins are parallel out to 3.26 Å, and opposed in all of the Fe2–Fe2 pairs at 4.17 Å and in all at 4.19 Å. The spins form alternating (011) layers, 4.5 Å apart. The moments within atomic spheres, whose radii are about 0.4 of each atom's shortest bond and so grow with it, are Fe1 ±3.37, Fe2 ±3.36, O1 ±0.08, O2 ±0.06, O3 ±0.08, O4 ±0.08 μB.", "This is the lowest state found from 35 collinear starts. On the structure relaxed from parallel spins, rougher runs with fewer k-points give the states these energies in meV per Fe, by the share of pairs that are opposed: this order (none of Fe1–Fe1 at 3.23 Å, all of Fe2–Fe2 at 4.17 Å and none at 4.29 Å), −6.9; none of Fe1–Fe1 at 3.23 Å, none of Fe2–Fe2 at 4.17 Å and all at 4.29 Å, −4.0; none of Fe1–Fe1 at 3.23 Å, all of Fe2–Fe2 at 4.17 Å and all at 4.29 Å, −3.5; parallel, 0; all of Fe1–Fe1 at 3.23 Å, all of Fe2–Fe2 at 4.17 Å and all at 4.29 Å, +8.8. With the full k-points, and relaxed only where that promised a gain, this state lies 6.9 meV per Fe below parallel spins. Relaxing this order promised next to no gain, so its structure is the one to which the parallel start relaxed. The list leaves out further states, from −3.0 up.", "Band gap (r²SCAN+D4): 0.76 eV, direct. That is in the zone of the magnetic cell, which is twice as large as the crystal's primitive cell and folds its bands."]}, "run_times": {"this_calculation": ["The learned potential PET-OMat, first guess at the structure, which DFT may not use (18 atoms): 10 s on 4 vCPUs (AMD EPYC).", "r²SCAN+D4 single point, 43 runs (spin-polarised): from 7 s (18 atoms, 48 k-points) to 62 s (18 atoms, 240 k-points) on 16 vCPUs, summing to 10 min.", "r²SCAN+D4 single point (18 atoms, 80 k-points, light settings): 9 s on 4 vCPUs (AMD EPYC).", "r²SCAN+D4 relaxation (18 atoms, 108 k-points, spin-polarised, 11 steps): 38 s on 16 vCPUs (AMD EPYC).", "r²SCAN+D4 single point with band energies, 2 runs (36 atoms, 120 k-points, spin-polarised): 42 s (bands at 53 k-points) and 68 s (bands at 227 k-points) on 16 vCPUs (AMD EPYC).", "Together these used 3.4 vCPU-hours."]}}